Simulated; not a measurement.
{"formula": "Ti2I3Br3", "space_group": "Pm", "property": "electric field gradients and quadrupole couplings", "method": {"name": "r²SCAN+U+rVV10 (U = 1.4 eV on Ti)", "program": "dft", "known_error": "In our tests on 74 crystals, none a known magnet or with a U, 83 quadrupole couplings lay typically 10% from the measured ones, but small ones can be far off, and in four salts with nearly degenerate d orbitals Fe's Mössbauer splittings were mostly 1.6 to 3 times too large."}, "notes": ["The gradients are for atoms at rest. Vzz is the tensor's principal value of largest size. A coupling is the size of eQVzz/h, for the isotope's tabulated quadrupole moment Q (Stone, IAEA, INDC(NDS)-0833, 2021). A site's number counts its element's sites in the structure's order.", "Spin–orbit coupling is left out, which can move the gradients at and beside I. In our tests it moved some heavy elements' by next to nothing, and Bi's in Bi₂Se₃ by over half.", "The gradients are those of the magnetic state, whose order, uneven filling of the orbitals or slight distortion can give a site a gradient or an asymmetry that the structure's symmetry forbids. Where it makes a site's atoms differ, the largest is given. An NQR line leaves out the hyperfine field of that order, which would split it.", "The remaining notes are on the crystal's structure and ground state.", "In our tests on five chlorides and bromides, the gap in r²SCAN with a U was up to 1.5 eV too narrow.", "r²SCAN+U+rVV10 can choose the wrong magnetic order, or give one to a crystal that really has none.", "A U can give moments to a compound with one d electron that really has none, as it does the metal SrVO₃, and VO₂, whose ions really pair."], "caution": "The crystal's structure or ground state is in some doubt; see the notes after the results.", "structure": {"cell": {"a": 6.766, "b": 6.403, "c": 6.987, "beta": 118.21}, "sites": [["Ti", "2c", 0, 0.2525, 0], ["I", "1a", 0.0205, 0, 0.6821], ["I", "1a", 0.3331, 0, 0.3188], ["I", "1b", 0.6644, 0.5, 0.6781], ["Br", "1a", 0.7052, 0, 0.0092], ["Br", "1b", 0.3011, 0.5, -0.0021], ["Br", "1b", 0.9812, 0.5, 0.2871]], "relaxed_in": "r²SCAN+U+rVV10 (U = 1.4 eV on Ti)", "starting_structure": "a calculated one from the Open Quantum Materials Database"}, "values": {"sites": {"Ti": {"Vzz_1e21_V_per_m2": -8.42, "asymmetry": 0.29, "isotope": "49Ti", "quadrupole_coupling_size_MHz": 50.3, "highest_NQR_line_MHz": 10.7}, "I1": {"Vzz_1e21_V_per_m2": -25.9, "asymmetry": 0.55, "isotope": "127I", "quadrupole_coupling_size_MHz": 431, "highest_NQR_line_MHz": 123}, "I2": {"Vzz_1e21_V_per_m2": -25.1, "asymmetry": 0.54, "isotope": "127I", "quadrupole_coupling_size_MHz": 417, "highest_NQR_line_MHz": 119}, "I3": {"Vzz_1e21_V_per_m2": -25.8, "asymmetry": 0.58, "isotope": "127I", "quadrupole_coupling_size_MHz": 429, "highest_NQR_line_MHz": 121}, "Br1": {"Vzz_1e21_V_per_m2": -15.8, "asymmetry": 0.27, "Vzz_axis": "at 89° to its shortest bond (to Ti)", "isotope": "79Br", "quadrupole_coupling_size_MHz": 118, "highest_NQR_line_MHz": 59.6}, "Br2": {"Vzz_1e21_V_per_m2": -16.4, "asymmetry": 0.32, "Vzz_axis": "at 90° to its shortest bond (to Ti)", "isotope": "79Br", "quadrupole_coupling_size_MHz": 122, "highest_NQR_line_MHz": 62.2}, "Br3": {"Vzz_1e21_V_per_m2": -16.2, "asymmetry": 0.33, "Vzz_axis": "at 89° to its shortest bond (to Ti)", "isotope": "79Br", "quadrupole_coupling_size_MHz": 121, "highest_NQR_line_MHz": 61.6}}}, "ground_state": {"method": "r²SCAN+U+rVV10", "program": "dft", "energy_above_hull_meV_per_atom": 22, "magnetic_order": "antiferromagnetic"}, "notes_on_the_results": {"notes": ["By Löwdin's projections, Br1's p orbital along the axis of Vzz holds 1.88 electrons, and the two across it 1.75 each on average; Br2's p orbital along the axis of Vzz holds 1.88 electrons, and the two across it 1.75 each on average; Br3's p orbital along the axis of Vzz holds 1.89 electrons, and the two across it 1.75 each on average. These counts move charge from anions to cations, so they compare only between sites with like neighbours, and to about 0.03 electron. In our tests an imbalance of under 0.2 electron followed the gradient poorly.", "The remaining notes are on the crystal's structure and ground state.", "The electrons with a U may settle in several states, and this is the lowest that a search found in this cell."]}, "run_times": {"this_property": ["r²SCAN+U+rVV10 single point with electric field gradients (32 atoms, 36 k-points, spin-polarised): 98 s on 16 vCPUs (Intel Xeon).", "r²SCAN+U+rVV10 single point (32 atoms, 36 k-points, spin-polarised): 3.1 min on 16 vCPUs (Intel Xeon).", "Together these used 75 vCPU-minutes."]}}